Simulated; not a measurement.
{"formula": "TaZn", "space_group": "P4/mmm", "property": "orbital make-up of the electronic states", "method": {"name": "r²SCAN, with Löwdin's projections of the states", "program": "our DFT code", "known_error": "In our tests on 61 crystals, our DFT code and VASP agreed within 0.05 eV on a centre and 1 point on a share nine times in ten, but another choice of orbitals often changes a share by 10 to 60% of itself, and typically moves a centre by 0.1 eV, or by 0.3 for an early metal's d and 0.7 for a metal's p."}, "notes": ["Our DFT code projects the states on free atoms' orbitals, made orthogonal by Löwdin's method, and our own script averages over energy, so counts and shares are approximate.", "A shell's centre is the mean energy of the middle 80% of its filled states, over all its element's atoms, and its marks are the means around their 10% and 90% points. Its count includes its share of the bonds, so a formally empty shell has one too.", "In our tests against measurement (in arXiv:1505.05245 and arXiv:2007.11150), r²SCAN put the d states of Zn and Cd 1.6 to 3.2 eV too high.", "Energies are from the Fermi level, and states are counted down to −17 eV. A shell may have gaps between its marks, so its centre is a mean and needn't be a level. Weight in a distant band can pull a mark far out, and the centre too.", "Densities of states are of both spins, and are converged to about 5%, except beside narrow peaks and in dips. Those at the Fermi level are averaged over about 0.1 eV, so beside a steep edge they take in its tail.", "The rest of the states lies in shells that aren't named, such as most elements' outer s, or in no orbital, as between the atoms. Most metals' empty p shells aren't projected on, so their neighbours' counts and shares take in part of that weight.", "These states are calculated without spin–orbit coupling, which would split Ta 5d."], "structure": {"cell": {"a": 3.939, "c": 8.235}, "sites": [["Ta", "2e", 0, 0.5, 0.5], ["Ta", "2g", 0, 0, 0.2356], ["Zn", "2f", 0, 0.5, 0], ["Zn", "2h", 0.5, 0.5, 0.2464]], "relaxed_in": "r²SCAN", "starting_structure": "a calculated one from the Open Quantum Materials Database"}, "values": {"filled_shells": {"Ta 5d": {"electrons_per_atom": 4.4, "centre_eV": -1.91, "lower_mark_eV": -4.9, "upper_mark_eV": -0.4}, "Zn 3d": {"electrons_per_atom": 9.9, "centre_eV": -7.21, "lower_mark_eV": -7.6, "upper_mark_eV": -6.8}}, "states_at_the_fermi_level_per_eV_per_atom": 0.6, "mean_states_per_eV_per_atom_in_ranges_from_the_fermi_level": {"−1.5 to 0 eV": 0.79, "−0.3 to 0 eV": 0.63, "0 to 0.3 eV": 0.46, "0 to 1.5 eV": 0.38}, "shares_at_the_fermi_level_percent": {"Ta 5d": 75, "Zn 3d": 1, "the rest": 23}, "states_at_the_fermi_level_per_eV_per_atom_of_its_element": {"Ta 5d": 0.91, "Zn 3d": 0.018}}, "ground_state": {"method": "r²SCAN", "program": "our DFT code", "energy_above_hull_meV_per_atom": 100, "magnetic_order": "none"}, "notes_on_the_results": {"notes": ["Within 1.5 eV of the Fermi level the density of states, per eV and atom and averaged over about 0.1 eV, is highest (1.10) at the lower end of that range. Within 1.5 eV of the Fermi level it is lowest (0.28) at +0.55 eV."]}, "run_times": {"this_property": ["Our DFT code, r²SCAN single point with density of states (8 atoms, 405 k-points, 2,312-point k-mesh for the density of states): 11 s on 16 vCPUs (AMD EPYC)."]}}